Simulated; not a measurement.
{"formula": "WO3", "space_group": "P-42_1m", "property": "point defect", "of": {"defect": "Ho on W's site"}, "method": {"name": "HSE06 supercell at one k-point, with the atoms held where r²SCAN left them after a search in PBEsol, and corrected for its size, with the 4f electrons of Ho held in the core, as many as Ho³⁺ has", "program": "VASP 6.6.1, with our DFT code for the band gap and the permittivities, and pydefect 0.10.1 for the correction", "known_error": "This sort of defect wasn't checked systematically, but donors' levels deeper than 0.1 eV were 0.3 eV from measured ones on average, and anion vacancies' 0.5 eV; any level at which the 4f shell of Ho gains or loses an electron is missing, and so is any charge that needs one."}, "notes": ["Charges from +1 to −3 were calculated, in a supercell of 64 atoms whose images lie 10.7 Å apart. There, at one mean-value k-point, away from Γ, VASP relaxed 16 defect structures with PBEsol, and then, with r²SCAN, the best at each charge that the defect held. A relaxation stops, often at its first step in the second functional, once it is predicted to gain under 4 meV more in the first or 8 meV in the second, and that gain is counted. One that runs out of steps may have up to 50 meV left. The size correction (after Kumagai and Oba) uses a static permittivity of 11 to 32 by axis.", "The 4f electrons of Ho are held in the core, so any band edge, level or trapping that they would bring is left out.", "Only the nearest neighbours are listed, so longer bonds may be left out.", "In such a compound of W, HSE06's gap may be too wide as well as too narrow, and the levels' depths err with it.", "The remaining notes are on the crystal's structure and ground state.", "The gap in r²SCAN is typically 20 to 30% too narrow, by our tests."], "caution": "Some of these results are doubtful; see the notes after them.", "values": {"host_band_gap_eV": 2.48, "stable_charges": null, "transition_levels": [{"charges": "0/-3", "above_valence_band_eV": null, "below_conduction_band_eV": null}]}, "structure": {"cell": {"a": 7.563, "c": 3.901}, "sites": [["W", "4e", 0.2309, 0.7309, 0.0599], ["O", "4e", 0.2437, 0.7437, 0.5093], ["O", "8f", 0.0057, 0.2509, 0.005]], "relaxed_in": "r²SCAN", "starting_structure": "a calculated one from the Materials Project"}, "ground_state": {"method": "r²SCAN", "program": "our DFT code", "energy_above_hull_meV_per_atom": 0, "magnetic_order": "none"}, "notes_on_the_results": {"notes": ["The perfect crystal gains by a distortion that a defect or a carrier set off in another calculation, so it is probably unstable at 0 K, and these numbers are for the undistorted form.", "VASP then ran HSE06 on five of the defect's structures and on the perfect cell, with the atoms held. Those are the states that were stable in r²SCAN or might become so, and the hybrid hasn't tested any other charge. The valence-band top is the perfect cell's highest level, moved by r²SCAN's step from its k-point to the true top, and the gap of 2.5 eV is HSE06's by our DFT code. These values leave out spin–orbit coupling, which narrows the ground state's gap by 0.07 eV.", "The study in r²SCAN has these doubts. The closed shell at a charge of −1 came out unstable beside a stable open one, from whose structure it wasn't started. So a lower form or spin of it may have been missed, and its energy and levels aren't settled. That charge may be the lowest in mid-gap, so the energy there isn't settled. The hybrid ran only on its structures, so a level beside a charge of −1 isn't settled here either.", "As the Fermi level rises through the gap, the defect's charge seems to go from 0 to −3. (0/−3) isn't settled, and came out 1.35 eV above the valence-band top and 1.12 eV below the conduction-band bottom. It takes more than one electron at once (negative U), and there the charge −1 lies 0.82 eV higher and −2 lies 0.39 eV higher. No positive state was found to be stable in the gap (though the crossing (+1/0) lies only 0.09 eV inside the valence band).", "Counting from the valence-band top, the study from r²SCAN's energies, in the same gap, has (+1/0) at 0.33 eV; (0/−3) at 1.21 eV. Not all of that study's levels are settled.", "At a charge of −3, it has 6 O at 2.15 to 2.30 Å, where W had 6 O at 1.76 to 2.15 Å. At a charge of 0, with one unpaired electron and 89% of the atoms' spin on two O, it has 6 O at 2.10 to 2.40 Å, where W had 6 O at 1.76 to 2.15 Å, and lies 0.3 Å off the site, and one O atom has moved 2.0 Å off its site.", "At a charge of +1, HSE06 leaves a force of 1.9 eV/Å, net of any in the perfect cell, on an atom of a localised state that misses being stable by 0.09 eV, so that state might gain up to some tenths of an eV by relaxing.", "Another form of this crystal is 4 meV per atom lower, so this one may be unstable to a distortion that this supercell can't hold."]}, "run_times": {"this_property": ["Our DFT code, r²SCAN single point (16 atoms, 54 k-points): 10 s on 4 vCPUs (AMD EPYC).", "Our DFT code, HSE06 single point with band energies (16 atoms, 54 k-points, bands at 1 k-point): 31 s on 16 vCPUs (AMD EPYC).", "Our DFT code, r²SCAN single point with band energies (16 atoms, 108 k-points, bands at 4 k-points): 14 s on 4 vCPUs (AMD EPYC).", "Our DFT code, r²SCAN DFPT Γ-point phonons, permittivity and Born charges with their ground state (16 atoms, 72 k-points, further k-points of its own for the field's response): 56 s on 16 vCPUs (AMD EPYC).", "pydefect, finite-size charge corrections, 21 runs: 1 to 3 s each on 4 vCPUs (AMD EPYC), summing to 42 s.", "Its runs, timed or not, include those on the perfect crystal, and the semilocal search for the defect's structures."]}}